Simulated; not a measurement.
{"formula": "BaMgO2", "space_group": "P4/nmm", "property": "Seebeck coefficient against doping and temperature", "of": {"carriers": "holes"}, "method": {"name": "Boltzmann equation at a constant relaxation time, on r²SCAN's bands with spin–orbit coupling", "program": "The DFT code and BoltzTraP2 26.3.1"}, "notes": ["BoltzTraP2 interpolated the bands from 266 k-points that symmetry leaves distinct, and misses further points near the edges by about 2 meV.", "Each mass is that of one parabolic band with as many holes and the same conductivity or Seebeck coefficient.", "While one sign of carrier conducts, the coefficient depends on how the relaxation time changes with energy, and not on its length. The second set of values has scattering in proportion to the density of states, which in doped crystals missed measurements by more, nearly always falling short, and sometimes had the wrong sign.", "Doping only moves the Fermi level in the static crystal's bands, which is crude at 10²¹ per cm³. Phonon drag and polarons are left out, and whether the crystal can be so doped or so heated isn't calculated.", "The remaining notes are on the crystal's structure and ground state.", "The gap in r²SCAN is typically 20 to 30% too narrow, by our tests."], "caution": "Some of these results are doubtful; see the notes after them.", "values": {"net_doping_per_cm3": [1e+18, 1e+19, 1e+20, 1e+21], "seebeck_coefficient_microvolt_per_K": {"300 K": [776, 577, 379, 181], "600 K": [830, 631, 433, 234], "900 K": [859, 660, 462, 263]}, "seebeck_coefficient_with_scattering_by_density_of_states_microvolt_per_K": {"300 K": [779, 581, 382, 184], "600 K": [835, 637, 438, 239], "900 K": [858, 659, 460, 260]}, "seebeck_coefficient_by_axis_microvolt_per_K": {"a": {"300 K": [776, 578, 379, 181], "600 K": [830, 631, 433, 234], "900 K": [858, 660, 462, 262]}, "c": {"300 K": [736, 538, 341, 165], "600 K": [822, 625, 427, 234], "900 K": [894, 697, 500, 307]}}, "conductivity_over_relaxation_time_1e18_per_ohm_m_s": {"300 K": [0.018, 0.18, 1.8, 18], "600 K": [0.018, 0.18, 1.8, 18], "900 K": [0.017, 0.17, 1.7, 17]}, "conductivity_over_relaxation_time_by_axis_1e18_per_ohm_m_s": {"a": {"300 K": [0.027, 0.27, 2.7, 27], "600 K": [0.027, 0.27, 2.7, 27], "900 K": [0.026, 0.26, 2.6, 26]}, "c": {"300 K": [0.0004, 0.004, 0.039, 0.32], "600 K": [0.00033, 0.0033, 0.033, 0.32], "900 K": [0.00033, 0.0033, 0.033, 0.33]}}, "fermi_level_below_the_valence_band_top_eV": {"300 K": [-0.18, -0.12, -0.06, 0.01], "600 K": [-0.4, -0.28, -0.16, -0.03], "900 K": [-0.63, -0.45, -0.27, -0.08]}, "conductivity_mass_in_electron_masses": {"300 K": [1.5, 1.5, 1.5, 1.6], "600 K": [1.6, 1.6, 1.6, 1.6], "900 K": [1.6, 1.6, 1.6, 1.6]}, "seebeck_mass_in_electron_masses": {"300 K": [8.9, 8.9, 8.8, 8.1], "600 K": [6.7, 6.7, 6.7, 6.4], "900 K": [5.6, 5.6, 5.6, 5.4]}, "highest_power_factor_over_relaxation_time_1e10_W_per_m_K2_s": {"300 K": 59, "600 K": 97, "900 K": 120}, "doping_at_that_power_factor_per_cm3": {"300 K": 1e+21, "600 K": 1e+21, "900 K": 1e+21}, "seebeck_coefficient_at_that_power_factor_microvolt_per_K": {"300 K": 181, "600 K": 234, "900 K": 263}, "gap_of_these_bands_eV": 3.19}, "structure": {"origin_choice": 2, "cell": {"a": 3.935, "c": 7.799}, "sites": [["Ba", "2c", 0.25, 0.25, 0.3227], ["Mg", "2c", 0.25, 0.25, 0.921], ["O", "2a", 0.75, 0.25, 0], ["O", "2c", 0.25, 0.25, 0.6609]], "relaxed_in": "r²SCAN", "starting_structure": "a calculated one from the Alexandria database"}, "ground_state": {"method": "r²SCAN", "program": "dft", "energy_above_hull_meV_per_atom": 35, "magnetic_order": "none"}, "notes_on_the_results": {"notes": ["The bands have a gap of 3.19 eV, against a gap of 3.19 eV without spin–orbit coupling.", "Within 0.3 eV of their top, the valence bands have maxima at M (one valley, shared by 2 bands), at Z (one valley, 0.08 eV lower), at Z (one valley, 0.14 eV lower) and at M (one valley, shared by 2 bands, 0.18 eV lower). Valleys with a barrier of under 15 meV between them count as one.", "The values without an axis are for grains of all orientations side by side. It can conduct under 5% as well along c as it does at best, so the coefficient there is of little use.", "The highest power factor is sought among the dopings of 10¹⁷ to 10²¹ per cm³ that give the coefficient the carriers' own sign, and leave the Fermi level within 0.5 eV of the gap. At 300, 600 and 900 K it is still rising at one of those limits."], "on_the_method": {"known_error": "In our only tests with gaps over 1 eV in r²SCAN, on three oxides and TiCoSb, whose gaps reach 2.2 eV, it fell short of all 14 measured coefficients, typically by a third."}}, "run_times": {"this_property": ["r²SCAN+SOC single point with band energies, 3 runs (8 atoms, 64 k-points): from 8 s (bands at 40 k-points) to 18 s (bands at 150 k-points) on 16 vCPUs (AMD EPYC), summing to 38 s.", "BoltzTraP2, band interpolation and Boltzmann transport (8 atoms, 10 bands, 266 irreducible k-points): 6 s on 4 vCPUs (AMD EPYC).", "BoltzTraP2, band interpolation and search for valleys (8 atoms, 10 bands, 266 irreducible k-points): 3 s on 4 vCPUs (AMD EPYC).", "Together these used 11 vCPU-minutes."]}}